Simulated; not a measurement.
{"series": "Hf0.5Zr0.5O2 with n La on cation sites and n Ta on cation sites, in a cell of 32 formula units, stress-free", "what_changes": "the number n", "about": "These values are gathered from the members' own records, and the series may have further members that aren't given here. A pair of members is compared in the methods that have both. The methods disagree on it if two put it in opposite orders, each by more than any stated margin, and it's otherwise too close to tell if one is within that margin. Signs are counted likewise. A percentage is null where the mean size is within the margin. Agreement between methods doesn't show that they're right.", "quantities": [{"quantity": "the monoclinic (P2₁/c) phase's energy over the polar phase's, in meV per formula unit", "methods_and_checks": ["DFT, from structures that the learned potential PET-MAD proposed. Each semilocal functional has its own relaxations, and any other method is a single point on those of r²SCAN+rVV10. The nearest checks against measurements follow, for r²SCAN+rVV10. The tetragonal phase's energy over the monoclinic's at 0 K, against the heats of that change in hot HfO2 and ZrO2: 28% too high on 2 values (mark 30%); the change is 98% off. This missed our marks. Whether the dopants with which one lab found a high remanent polarisation (Y, La, Sr, Ba, Nd, Sm and Er) favour polar over monoclinic HfO2, at 6.25%, more than those with a low one (Al, Ga, In, Mg, Co and Ni): 42 of 42 pairs go the right way. This met our marks. The order within either group wasn't tested. Which way HfO2's phases move with more Y, Sr, Ba, Mg or Ce, against experiment: 5 of 6 go the right way. This met our marks. The wrong one is Mg's."], "members": [{"member": "n = 0 (Hf16Zr16O64)", "r²SCAN+rVV10": -38.9, "r²SCAN": -55.7, "PBEsol": -56.4, "LDA": -44.2, "HSE06": -65.6}, {"member": "n = 1 (Hf15Zr15LaTaO64)", "r²SCAN+rVV10": -29.8, "r²SCAN": -45.5, "PBEsol": -46.9, "LDA": -35.0, "HSE06": -54.2}, {"member": "n = 2 (Hf14Zr14La2Ta2O64)", "r²SCAN+rVV10": -19.8, "r²SCAN": -36.9, "PBEsol": -37.5, "LDA": -24.2, "HSE06": -46.3}, {"member": "n = 4 (Hf12Zr12La4Ta4O64)", "note": "The polar phase isn't kept in r²SCAN. Its own record lists a doubt. The cell that is listed as the polar phase is strongly distorted, and lies 37% of the way to the tetragonal phase.", "PBEsol": -13.0, "LDA": -2.1, "HSE06": -2.6}]}, {"quantity": "the tetragonal (P4₂/nmc) phase's energy over the polar phase's, in meV per formula unit", "methods_and_checks": ["DFT, from structures that the learned potential PET-MAD proposed. Each semilocal functional has its own relaxations, and any other method is a single point on those of r²SCAN+rVV10. The nearest checks against measurements follow, for r²SCAN+rVV10. The tetragonal phase's energy over the monoclinic's at 0 K, against the heats of that change in hot HfO2 and ZrO2: 28% too high on 2 values (mark 30%); the change is 98% off. This missed our marks. Whether the dopants with which one lab found a high remanent polarisation (Y, La, Sr, Ba, Nd, Sm and Er) favour polar over monoclinic HfO2, at 6.25%, more than those with a low one (Al, Ga, In, Mg, Co and Ni): 42 of 42 pairs go the right way. This met our marks. The order within either group wasn't tested. Which way HfO2's phases move with more Y, Sr, Ba, Mg or Ce, against experiment: 5 of 6 go the right way. This met our marks. The wrong one is Mg's."], "members": [{"member": "n = 0 (Hf16Zr16O64)", "r²SCAN+rVV10": 53.9, "r²SCAN": 56.4, "PBEsol": 50.5, "HSE06": 54.2}, {"member": "n = 1 (Hf15Zr15LaTaO64)", "note": "Its own record lists a doubt. Of the Hf and Zr that could have eight bonds in the tetragonal cell, fewer keep them in r²SCAN (40%) than in r²SCAN+rVV10 (100%). So that cell has distorted there, and part of the difference between the functionals is one of structure.", "r²SCAN+rVV10": 46.8, "PBEsol": 43.7, "LDA": 33.8, "HSE06": 47.4}, {"member": "n = 2 (Hf14Zr14La2Ta2O64)", "r²SCAN+rVV10": 25.6, "r²SCAN": 27.3, "PBEsol": 23.9, "LDA": 13.9, "HSE06": 27.7}, {"member": "n = 4 (Hf12Zr12La4Ta4O64)", "note": "The polar phase isn't kept in r²SCAN. Its own record lists a doubt. The cell that is listed as the polar phase is strongly distorted, and lies 37% of the way to the tetragonal phase. The cell that is listed as tetragonal is so only on average. It has distorted with the cell's own period, and only 50% of the Hf and Zr that could have eight bonds keep them. An undistorted tetragonal phase would lie higher.", "PBEsol": -30.1, "LDA": -37.3, "HSE06": -20.5}]}, {"quantity": "the polar phase's gap, in eV", "methods_and_checks": ["DFT, from structures that the learned potential PET-MAD proposed. Each semilocal functional has its own relaxations, and any other method is a single point on those of r²SCAN+rVV10. The gap counts a defect's level. The nearest checks against measurements follow. The HSE06 gap, against a film of Hf0.5Zr0.5O2: 6% too high on 1 value (mark 10%). This met our marks."], "members": [{"member": "n = 0 (Hf16Zr16O64)", "r²SCAN+rVV10": 4.58, "r²SCAN": 4.58, "PBEsol": 4.03, "LDA": 4.05, "HSE06": 5.72}, {"member": "n = 1 (Hf15Zr15LaTaO64)", "r²SCAN+rVV10": 4.17, "r²SCAN": 4.19, "PBEsol": 3.68, "LDA": 3.66, "HSE06": 5.31}, {"member": "n = 2 (Hf14Zr14La2Ta2O64)", "r²SCAN+rVV10": 4.12, "r²SCAN": 4.14, "PBEsol": 3.63, "LDA": 3.62, "HSE06": 5.26}, {"member": "n = 4 (Hf12Zr12La4Ta4O64)", "note": "The polar phase isn't kept in r²SCAN. Its own record lists a doubt. The cell that is listed as the polar phase is strongly distorted, and lies 37% of the way to the tetragonal phase.", "r²SCAN+rVV10": 4.16, "PBEsol": 3.67, "LDA": 3.44, "HSE06": 5.29}], "agreement": {"margin": 0.03, "all methods": {"on_each_member's_sign": {"agree": 4, "disagree": 0}, "on_each_pair's_order": {"agree": 4, "disagree": 1, "too_close_to_tell": 1}}, "PBEsol against r²SCAN+rVV10": {"on_each_member's_sign": {"agree": 4, "disagree": 0}, "on_each_pair's_order": {"agree": 5, "disagree": 0, "too_close_to_tell": 1}, "mean_difference": -0.505, "mean_absolute_difference_as_percent_of_the_mean_size": 11.9, "mean_absolute_difference_in_changes_between_members_as_percent_of_their_mean_size": 12.9}, "LDA against r²SCAN+rVV10": {"on_each_member's_sign": {"agree": 4, "disagree": 0}, "on_each_pair's_order": {"agree": 4, "disagree": 1, "too_close_to_tell": 1}, "mean_difference": -0.565, "mean_absolute_difference_as_percent_of_the_mean_size": 13.3, "mean_absolute_difference_in_changes_between_members_as_percent_of_their_mean_size": 48.9}, "HSE06 against r²SCAN+rVV10": {"on_each_member's_sign": {"agree": 4, "disagree": 0}, "on_each_pair's_order": {"agree": 4, "disagree": 0, "too_close_to_tell": 2}, "mean_difference": 1.14, "mean_absolute_difference_as_percent_of_the_mean_size": 26.7, "mean_absolute_difference_in_changes_between_members_as_percent_of_their_mean_size": 2.2}, "r²SCAN against r²SCAN+rVV10": {"on_each_member's_sign": {"agree": 3, "disagree": 0}, "on_each_pair's_order": {"agree": 3, "disagree": 0}, "mean_difference": 0.0133, "mean_absolute_difference_as_percent_of_the_mean_size": 0.3, "mean_absolute_difference_in_changes_between_members_as_percent_of_their_mean_size": 4.3}}}, {"quantity": "the barrier to uniform reversal by the tetragonal structure, in meV per formula unit", "methods_and_checks": ["DFT, from structures that the learned potential PET-MAD proposed. Each semilocal functional has its own relaxations, and any other method is a single point on those of r²SCAN+rVV10. A barrier is its top over the starting state, so it leaves out the larger climb from any lower structure on the way. Barriers have no measured values. The nearest checks against measurements follow, for r²SCAN+rVV10. The steepest slope of a uniform reversal's energy against its polarisation, on the route where it's least, against the coercive fields along c of (111) HfO2 films with Ce, Y or Zr: 7.7 times as large on 5 values (mark 50%). This missed our marks. Films switch by nuclei and moving walls."], "members": [{"member": "n = 0 (Hf16Zr16O64)", "r²SCAN+rVV10": 62.2, "r²SCAN": 61.1, "PBEsol": 59.2, "LDA": 56.9, "HSE06": 59.4}, {"member": "n = 1 (Hf15Zr15LaTaO64)", "r²SCAN+rVV10": 56.6, "r²SCAN": 66.9, "PBEsol": 53.6, "LDA": 50.2, "HSE06": 54.3}, {"member": "n = 2 (Hf14Zr14La2Ta2O64)", "r²SCAN+rVV10": 40.1, "r²SCAN": 38.2, "PBEsol": 38.1, "LDA": 36.5, "HSE06": 38.4}, {"member": "n = 4 (Hf12Zr12La4Ta4O64)", "note": "The polar phase isn't kept in r²SCAN. Its own record lists a doubt. The cell that is listed as the polar phase is strongly distorted, and lies 37% of the way to the tetragonal phase.", "PBEsol": 22.1, "LDA": 19.2, "HSE06": 33.0}]}, {"quantity": "the barrier to uniform reversal across the cation planes, in meV per formula unit", "methods_and_checks": ["DFT, from structures that the learned potential PET-MAD proposed. Each semilocal functional has its own relaxations, and any other method is a single point on those of r²SCAN+rVV10. A barrier is its top over the starting state, so it leaves out the larger climb from any lower structure on the way. Barriers have no measured values. The nearest checks against measurements follow, for r²SCAN+rVV10. The steepest slope of a uniform reversal's energy against its polarisation, on the route where it's least, against the coercive fields along c of (111) HfO2 films with Ce, Y or Zr: 7.7 times as large on 5 values (mark 50%). This missed our marks. Films switch by nuclei and moving walls."], "members": [{"member": "n = 0 (Hf16Zr16O64)", "r²SCAN+rVV10": 148.2, "r²SCAN": 161.8, "PBEsol": 152.4, "LDA": 148.3, "HSE06": 181.5}, {"member": "n = 1 (Hf15Zr15LaTaO64)", "r²SCAN+rVV10": 142.9, "r²SCAN": 155.7, "PBEsol": 145.8, "LDA": 141.9, "HSE06": 174.8}, {"member": "n = 2 (Hf14Zr14La2Ta2O64)", "r²SCAN+rVV10": 134.0, "r²SCAN": 145.6, "PBEsol": 136.2, "LDA": 133.9, "HSE06": 164.3}, {"member": "n = 4 (Hf12Zr12La4Ta4O64)", "note": "The polar phase isn't kept in r²SCAN. Its own record lists a doubt. The cell that is listed as the polar phase is strongly distorted, and lies 37% of the way to the tetragonal phase.", "PBEsol": 128.0, "LDA": 122.3, "HSE06": 162.7}]}, {"quantity": "the barrier on the lowest free path found, in meV per formula unit", "methods_and_checks": ["DFT, from structures that the learned potential PET-MAD proposed. Each semilocal functional has its own relaxations, and any other method is a single point on those of r²SCAN+rVV10. A barrier is its top over the starting state, so it leaves out the larger climb from any lower structure on the way. On a free path the rows of atoms needn't reverse in step, so its barrier depends on the cell's size. The main method is r²SCAN+rVV10. The other methods have only the saddle that is highest in the main one. Barriers have no measured values. The nearest checks against measurements follow, for r²SCAN+rVV10. The steepest slope of a uniform reversal's energy against its polarisation, on the route where it's least, against the coercive fields along c of (111) HfO2 films with Ce, Y or Zr: 7.7 times as large on 5 values (mark 50%). This missed our marks. Films switch by nuclei and moving walls."], "members": [{"member": "n = 0 (Hf16Zr16O64)", "r²SCAN+rVV10": 56.8, "r²SCAN": 61.4, "PBEsol": 56.3, "LDA": 55.9}, {"member": "n = 1 (Hf15Zr15LaTaO64)", "r²SCAN+rVV10": 50.1, "r²SCAN": 48.4, "PBEsol": 47.1, "LDA": 41.8}, {"member": "n = 2 (Hf14Zr14La2Ta2O64)", "r²SCAN+rVV10": 34.3, "r²SCAN": 32.5, "PBEsol": 32.7, "LDA": 30.6, "HSE06": 32.1}, {"member": "n = 4 (Hf12Zr12La4Ta4O64)", "note": "The polar phase isn't kept in r²SCAN. Its own record lists a doubt. The cell that is listed as the polar phase is strongly distorted, and lies 37% of the way to the tetragonal phase. In LDA no saddle was found near the free path's top, so it has no value there. The structure found as the free path's top lies no higher than an end of its path in PBEsol (-1.1 meV per formula unit), so it's no top there, and isn't given as a barrier.", "HSE06": 4.4}]}, {"quantity": "the polarisation that reverses by the tetragonal structure, in μC/cm²", "methods_and_checks": ["DFT, from structures that the learned potential PET-MAD proposed. Each semilocal functional has its own relaxations, and any other method is a single point on those of r²SCAN+rVV10. The nearest checks against measurements follow, for r²SCAN+rVV10. The polarisation by the tetragonal route, against spontaneous ones inferred from Y-doped HfO2 films: 12% off on 3 values (mark 20%). This met our marks. That polarisation, against √3 times the remanent one of (111) HfO2 films with Ce, Y or Zr: 2.1 times as large on 5 values (mark 20%); the changes are 46% off; 2 of 2 go the right way. This missed our marks. A remanent value counts only the part of a film that is polar and switches."], "members": [{"member": "n = 0 (Hf16Zr16O64)", "r²SCAN+rVV10": 53.8, "r²SCAN": 52.0, "PBEsol": 54.5, "LDA": 56.7}, {"member": "n = 1 (Hf15Zr15LaTaO64)", "r²SCAN+rVV10": 52.8, "r²SCAN": 50.7, "PBEsol": 53.3, "LDA": 55.7}, {"member": "n = 2 (Hf14Zr14La2Ta2O64)", "r²SCAN+rVV10": 51.5, "r²SCAN": 49.3, "PBEsol": 51.9, "LDA": 54.1}, {"member": "n = 4 (Hf12Zr12La4Ta4O64)", "note": "The polar phase isn't kept in r²SCAN. Its own record lists a doubt. The cell that is listed as the polar phase is strongly distorted, and lies 37% of the way to the tetragonal phase.", "PBEsol": 40.0, "LDA": 46.7}]}, {"quantity": "the polarisation that reverses across the cation planes, in μC/cm²", "methods_and_checks": ["DFT, from structures that the learned potential PET-MAD proposed. Each semilocal functional has its own relaxations, and any other method is a single point on those of r²SCAN+rVV10. The nearest checks against measurements follow, for r²SCAN+rVV10. The polarisation by the tetragonal route, against spontaneous ones inferred from Y-doped HfO2 films: 12% off on 3 values (mark 20%). This met our marks. That polarisation, against √3 times the remanent one of (111) HfO2 films with Ce, Y or Zr: 2.1 times as large on 5 values (mark 20%); the changes are 46% off; 2 of 2 go the right way. This missed our marks. A remanent value counts only the part of a film that is polar and switches."], "members": [{"member": "n = 0 (Hf16Zr16O64)", "r²SCAN+rVV10": 67.3, "r²SCAN": 68.5, "PBEsol": 67.0, "LDA": 66.7}, {"member": "n = 1 (Hf15Zr15LaTaO64)", "r²SCAN+rVV10": 67.5, "r²SCAN": 68.9, "PBEsol": 67.3, "LDA": 67.0}, {"member": "n = 2 (Hf14Zr14La2Ta2O64)", "r²SCAN": 69.3, "PBEsol": 67.7, "LDA": 67.5}, {"member": "n = 4 (Hf12Zr12La4Ta4O64)", "note": "The polar phase isn't kept in r²SCAN. Its own record lists a doubt. The cell that is listed as the polar phase is strongly distorted, and lies 37% of the way to the tetragonal phase.", "PBEsol": 77.1, "LDA": 71.7}]}]}